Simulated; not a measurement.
{"formula": "BaSe", "space_group": "Fm-3m", "property": "surface energy and band edges", "of": {"face": "(2 1 0)", "termination": "half a plane of BaSe, with BaSe at 1.48 Å beneath it as cut"}, "method": {"name": "r²SCAN+rVV10 on a slab, with HSE06 for the band edges that are marked so", "program": "dft", "known_error": "In our tests on ten faces, ionisation energies were on average 0.4 eV off in HSE06 and 0.8 in r²SCAN, and up to 1.1 and 1.7 too low (MgO), and seven faces' affinities 0.3 and 0.4 eV off on average, and up to 0.9 and 1.2; the surface energy is untested."}, "notes": ["The band edges are the crystal's own, and leave out the face's states in the gap.", "The cut leaves half of one plane on each side, and a face that ends in a whole plane can have very different values.", "The cut breaks 12.3 Ba–Se (3.30 Å) bonds per nm², for the two new faces together.", "The slab is bare and stoichiometric. A learned potential (PET-OMat) chose its cut and starting positions, from which r²SCAN+rVV10 relaxed it, with its middle held. A reconstruction may have been missed.", "The remaining notes are on the crystal's structure and ground state.", "The gap in r²SCAN+rVV10 is typically 20 to 30% too narrow, by our tests."], "values": {"surface_energy_J_per_m2": 0.66, "ionisation_energy_eV": 4.6, "electron_affinity_eV": 2.3, "ionisation_energy_hse06_eV": 4.88, "electron_affinity_hse06_eV": 2.08, "gap_at_face_eV": 1.94, "filled_surface_states_above_valence_top_eV": 0.37, "tensile_surface_stress_averaged_over_directions_N_per_m": 0.4, "outer_atoms_move_out_from_slab_middle_A": {"Ba": -0.1, "Se": -0.05}}, "measured": ["Measured on BaSe (cubic, Fm-3m): electron affinity 0.95 eV (298 K).", "Measured on BaSe (cubic, Fm-3m): ionisation energy 4.7 eV (298 K, photoelectric threshold)."], "structure": {"cell": {"a": 6.609}, "sites": [["Ba", "4a", 0, 0, 0], ["Se", "4b", 0.5, 0.5, 0.5]], "relaxed_in": "r²SCAN+rVV10", "starting_structure": "a measured one from the Crystallography Open Database", "slab": {"atoms": 60, "thickness_A": 22.2, "surface_cell": {"a": 6.61, "b": 14.78, "gamma": 90.0}}}, "ground_state": {"method": "r²SCAN+rVV10", "program": "dft", "energy_above_hull_meV_per_atom": 0, "magnetic_order": "none"}, "notes_on_the_results": {"notes": ["Another cut of this face gives 0.64 J/m²."]}, "run_times": {"this_property": ["The learned potential PET-OMat, first guess at the structure, which DFT may not use (2 atoms): 13 s on 4 vCPUs (AMD EPYC).", "The learned potential PET-OMat, screening and relaxations of candidate slabs, 3 runs (at most 128 atoms): from 27 s (1 face) to 45 s (8 faces) on 16 vCPUs (AMD EPYC), summing to 1.7 min.", "r²SCAN+rVV10 relaxation in a fixed cell (10 atoms, 16 k-points, cell with vacuum, 4 steps): 18 s on 4 vCPUs (AMD EPYC).", "r²SCAN+rVV10 relaxation in a fixed cell, 9 runs (cell with vacuum): from 9 s (14 atoms, 16 k-points, 2 steps) to 72 s (60 atoms, 6 k-points, 4 steps) on 16 vCPUs (AMD EPYC), summing to 4.6 min.", "r²SCAN+rVV10 single point, 13 runs: from 6 s (2 atoms, 200 k-points) to 38 s (28 atoms, 4 k-points, cell with vacuum) on 4 vCPUs (AMD EPYC), summing to 3.6 min.", "r²SCAN+rVV10 single point, 7 runs (cell with vacuum): from 13 s (44 atoms, 2 k-points) to 60 s (60 atoms, 8 k-points) on 16 vCPUs (AMD EPYC), summing to 3.4 min.", "r²SCAN+rVV10 single point with band energies, 5 runs (cell with vacuum): from 18 s (14 atoms, 25 k-points, bands at 17 k-points) to 2.2 min (60 atoms, 8 k-points, bands at 14 k-points) on 16 vCPUs (AMD EPYC), summing to 4.4 min.", "r²SCAN+rVV10 single point with band energies (2 atoms, 5×5×5 k-mesh, bands at 1 k-point): 5 s on 4 vCPUs (AMD EPYC).", "HSE06 single point with band energies (2 atoms, 5×5×5 k-mesh, bands at 2 k-points): 8 s on 16 vCPUs (Intel Xeon).", "HSE06 single point, 4 runs (cell with vacuum): from 34 s (10 atoms, 9 k-points) to 11 min (28 atoms, 4 k-points) on 16 vCPUs (AMD EPYC), summing to 20 min.", "HSE06 single point (44 atoms, 2 k-points, cell with vacuum): 14 min on 32 vCPUs (AMD EPYC).", "Together these used 17 vCPU-hours.", "These runs were for 5 cuts of its faces together."]}}